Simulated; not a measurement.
{"formula": "Ir2SnSi2", "space_group": "I4/mmm", "property": "plasma frequency and Fermi velocity", "method": {"name": "r²SCAN", "program": "The DFT code and BoltzTraP2 26.3.1", "known_error": "In our tests on 28 metals, its plasma frequencies missed the measured ones by 13% in the median and were mostly too high, most of all in the magnets Fe and FeSn, at 1.7 and 2.6 times the measured."}, "notes": ["BoltzTraP2 interpolated the bands from 625 irreducible k-points. The sums over the Fermi surface are at 300 K, without spin–orbit coupling. The plasma frequency is Drude's, unscreened. All electrons are taken to have one mean free path λ, which isn't calculated. Correlations that make electrons heavier are left out.", "The remaining notes are on the crystal's structure and ground state.", "r²SCAN puts grey tin, the reference for Sn, about 0.1 eV per atom too far below white tin, the metal (against the real difference in Mehl et al., arXiv:2010.07168). So a metal's formation energy can be about 0.1 eV too high for each Sn atom, as our fit to measured intermetallics also finds, with a wide scatter. That changes its energy above the hull only where elemental Sn is a competing phase."], "values": {"plasma_frequency_eV": 5.81, "rms_fermi_velocity_1e5_m_per_s": 7.81, "resistivity_times_mean_free_path_1e-16_ohm_m2": 12.0, "lowest_plasma_frequency_eV": 3.91, "highest_plasma_frequency_eV": 6.55, "resistivity_times_mean_free_path_along_best_axis_1e-16_ohm_m2": 9.56, "resistivity_times_mean_free_path_along_worst_axis_1e-16_ohm_m2": 24.7}, "structure": {"cell": {"a": 3.717, "c": 11.832}, "sites": [["Ir", "4e", 0, 0, 0.3745], ["Sn", "2a", 0, 0, 0], ["Si", "4d", 0, 0.5, 0.25]], "relaxed_in": "r²SCAN", "starting_structure": "a calculated one from the Alexandria database"}, "ground_state": {"method": "r²SCAN", "program": "dft", "energy_above_hull_meV_per_atom": 124, "magnetic_order": "none"}, "notes_on_the_results": {"notes": ["The plasma frequency is 6.55 eV in the ab plane and 3.91 along c, with a root mean square of 5.81. On their own k-mesh, these sums have 0.35 states per eV and atom at the Fermi level.", "The resistivity times λ is 9.56 × 10⁻¹⁶ Ω m² in the ab plane and 24.7 along c, with a harmonic mean of 12.0."]}, "run_times": {"this_property": ["r²SCAN single point with band energies, 4 runs (5 atoms, 512 k-points): from 16 s (bands at 100 k-points) to 25 s (bands at 320 k-points) on 4 vCPUs (Intel Xeon), summing to 83 s.", "r²SCAN single point with band energies (5 atoms, 512 k-points, bands at 625 k-points): 10 s on 16 vCPUs (Intel Xeon).", "BoltzTraP2, band interpolation and Boltzmann transport, 3 runs (5 atoms, 5 bands): from 10 s (100 irreducible k-points) to 12 s (625 irreducible k-points) on 4 vCPUs (Intel Xeon), summing to 32 s.", "Together these used 10 vCPU-minutes."]}}